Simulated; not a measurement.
{"material": "amorphous SiO₂/largely crystalline HfO₂ with an oxide layer of 75% Ac and 25% Mg", "family": "dipole layers between amorphous silica and largely crystalline hafnia", "design": {"dopant": "Mg", "codopant": "Ac", "share": 75}, "added_cations_1e14_per_cm2": {"Ac": 5.44, "Mg": 1.81}, "method": "Learned potentials made this structure. NEP89 quenched the two films, and PET-MAD relaxed them, and then, with every mass set to 25 u, melted the middle of the stack at 5000 K, held it at 3200 K for 4.5 ps, cooled it to 1400 K in 9 ps and then to 100 K, and relaxed it. r²SCAN at 500 eV (PAW, Γ point, dipole correction) then relaxed it for up to 12 steps, towards 0.12 eV/Å. Atoms tagged 0 stayed where the potentials put them, and those tagged 2 moved as one body. The undoped stacks' and crystalline oxides' values were calculated beforehand in the DFT code, with the same PAW files. A threshold shift is the vacuum step of a blank, which is the same stack with a layer of HfO₂, less this stack's.", "check_against_measurements": "This method missed its check: for six elements, differences between mean shifts were 0.32 V off, where 0.25 was allowed and predicting no change gives 0.44. That supports a large change's direction, and not its size. The other quantities are unchecked. No measured shift was compared for Ac.", "limits": "There is no silicon channel, gate metal or fixed charge, and the layer was put at the interface by hand. The potentials have no explicit long-range electrostatics. PET-MAD's energies favour large dipoles more than r²SCAN's do, so it probably exaggerates differences between layers. The slab's free faces can set its gap. The melt's height is fixed by an assumed volume for each oxide, which the added thickness mostly repeats.", "note": "This is one small glass. Its step scatters from glass to glass by 0.6 to 1.2 V, depending on the layer, so only the mean of many is a prediction. A state's shares are as the DFT code divides it among the atoms, and another division would give other shares.", "zero_of_the_shifts": "The blank only adds HfO₂ to HfO₂, which should shift nothing, yet its vacuum step lies 0.26 ± 0.05 V from that of the stack with no layer, for an unknown cause. So the zero of these shifts is unsure by about that much, and those from the blank were mostly more negative than the measured ones.", "threshold_shift_of_all_cells_V": {"mean": -0.437, "standard_error": 0.076, "cells": 127, "mean_from_the_stack_with_no_layer": -0.168}, "r2SCAN": {"vacuum_step_hafnia_less_silica_eV": -1.402, "slab_gap_eV": 4.106, "highest_filled_state_shares": {"Si": 0.01, "O": 0.91, "Hf": 0.01, "Ac": 0.07, "Mg": 0.01}, "lowest_empty_state_shares": {"Si": 0.0, "O": 0.4, "Hf": 0.6, "Ac": 0.0, "Mg": 0.0}, "threshold_shift_V": 0.135, "largest_force_left_eV_per_angstrom": 0.117, "dopants": {"Ac": {"effective_coordination_number": 5.54, "oxygen_bond_angstrom": 2.533, "share_of_its_oxygens_on_Si": 0.59, "share_of_its_oxygens_on_Hf": 0.48}, "Mg": {"effective_coordination_number": 3.79, "oxygen_bond_angstrom": 1.999, "share_of_its_oxygens_on_Si": 0.62, "share_of_its_oxygens_on_Hf": 0.12}}, "Si_O_Si_bridges": 39, "oxygens_on_one_Si": 18, "O_O_bonds": 0}, "structure_from_the_learned_potentials": {"cell_angstrom": [10.5, 10.5, 29.0], "elements": "Si O Si O O O O O O Si O O Si O O O Si O O O Si O O O Si O O O O O Si O Si Si Si Si Si Si O O O O O Si Si O O O Si O O Si O Si Si O O Si O Si O O O O Si O O O O O Si O O O O Hf O O O O Hf O O Hf O Hf Hf O O O O O Hf O Hf O Hf O Hf Hf Hf O Hf O Hf O Hf O Hf O O Hf O O Hf O Hf O O O O O O Hf Hf Hf Hf O O O O Hf O O O O O O O O O Hf O O Ac O O O Ac O O O O Ac Ac Mg O Mg O Ac O O Ac", "tags": "1101011001111011100000001111101011110001110010010010100110011011100100011222211212221212111121121112121222112221121122111211122112222222111122121111111111111111111", "positions_angstrom": [[7.884, 5.908, 11.775], [1.771, 3.956, 12.018], [9.562, 9.841, 6.33], [9.71, 6.342, 15.568], [8.583, 8.67, 5.722], [2.499, 6.708, 11.959], [1.975, 1.485, 11.904], [3.155, 3.699, 7.885], [9.185, 4.072, 5.625], [3.849, 6.069, 11.262], [3.603, 0.529, 9.471], [1.012, 10.023, 9.437], [7.747, 8.072, 9.566], [2.905, 9.26, 7.618], [3.043, 8.719, 10.333], [5.818, 3.393, 9.812], [2.619, 9.843, 9.126], [1.441, 1.63, 7.321], [7.373, 2.01, 5.804], [2.531, 6.176, 7.335], [7.741, 3.559, 6.256], [5.068, 5.57, 7.615], [2.299, 7.861, 5.394], [6.284, 1.317, 8.076], [1.16, 2.708, 11.192], [1.34, 2.894, 9.609], [9.552, 0.064, 11.201], [4.395, 4.644, 11.857], [8.105, 1.476, 12.874], [8.574, 0.166, 7.347], [5.838, 7.644, 13.053], [7.752, 3.458, 7.912], [2.32, 8.351, 11.762], [6.941, 2.539, 8.981], [5.686, 3.679, 11.422], [8.833, 1.497, 11.43], [7.122, 0.737, 6.82], [2.515, 6.272, 5.717], [0.587, 4.054, 7.34], [0.726, 8.646, 11.65], [5.21, 2.335, 12.17], [3.58, 5.766, 9.712], [2.121, 0.061, 5.416], [1.067, 1.28, 5.752], [8.925, 5.611, 16.728], [4.037, 5.784, 5.24], [10.129, 0.573, 5.417], [9.35, 8.452, 9.687], [3.575, 5.255, 8.169], [0.416, 9.106, 6.842], [7.025, 4.462, 11.932], [7.108, 8.424, 6.421], [1.934, 6.408, 15.506], [5.492, 5.781, 6.054], [1.964, 9.177, 6.292], [6.82, 9.143, 10.301], [4.977, 7.172, 11.723], [1.657, 3.068, 8.057], [7.347, 8.009, 7.98], [2.58, 5.536, 16.672], [7.639, 6.585, 10.309], [6.373, 9.893, 6.261], [3.07, 9.152, 12.946], [9.121, 6.604, 18.072], [10.392, 9.416, 10.438], [0.985, 2.749, 5.043], [1.237, 5.369, 5.169], [7.814, 1.846, 10.188], [6.233, 7.219, 5.788], [6.572, 4.59, 5.728], [0.334, 4.105, 5.74], [7.266, 6.923, 12.923], [7.337, 5.386, 16.427], [2.315, 8.181, 22.137], [0.552, 3.248, 23.952], [4.064, 7.067, 22.424], [5.81, 5.661, 21.938], [9.314, 1.755, 18.195], [7.26, 9.664, 19.852], [7.568, 0.441, 23.889], [7.681, 8.13, 18.671], [4.06, 3.252, 23.95], [0.559, 0.439, 23.895], [4.058, 1.816, 22.425], [3.936, 4.416, 19.857], [0.564, 7.065, 22.43], [9.369, 5.546, 19.894], [7.556, 3.25, 23.948], [7.788, 4.308, 19.496], [0.572, 4.189, 19.658], [1.967, 9.223, 18.786], [9.369, 9.318, 18.537], [9.307, 4.4, 23.525], [10.228, 3.118, 14.427], [5.809, 5.089, 19.68], [2.303, 0.404, 21.94], [9.125, 0.425, 19.765], [5.757, 3.741, 18.144], [5.857, 0.661, 19.771], [2.306, 4.399, 23.525], [2.45, 0.464, 19.72], [5.808, 2.932, 22.13], [2.286, 5.466, 19.932], [4.057, 5.691, 23.891], [0.554, 1.814, 22.423], [4.07, 8.5, 23.952], [5.7, 6.628, 16.381], [2.877, 2.44, 14.59], [5.809, 4.401, 23.519], [7.564, 8.5, 23.95], [5.815, 8.184, 22.128], [3.878, 9.164, 14.921], [4.069, 1.6, 20.282], [9.307, 5.66, 21.944], [0.538, 2.888, 18.189], [4.845, 0.244, 15.449], [9.317, 9.652, 23.521], [9.318, 8.182, 22.137], [7.6, 1.679, 20.305], [4.41, 9.828, 19.257], [2.147, 1.62, 18.063], [0.569, 8.497, 23.957], [5.871, 9.248, 13.294], [3.654, 8.12, 18.653], [7.543, 2.942, 17.714], [7.56, 1.816, 22.419], [5.817, 9.649, 23.52], [7.73, 6.836, 20.275], [6.449, 1.167, 17.892], [5.812, 0.408, 21.938], [7.555, 5.693, 23.897], [7.564, 7.067, 22.424], [4.061, 0.441, 23.894], [2.305, 2.928, 22.14], [9.313, 0.407, 21.934], [2.3, 5.656, 21.942], [2.388, 6.43, 18.071], [9.694, 10.078, 15.382], [3.762, 6.999, 20.299], [9.454, 4.155, 17.299], [0.558, 5.689, 23.902], [2.316, 9.65, 23.526], [5.113, 7.204, 14.463], [9.306, 2.934, 22.132], [0.592, 5.226, 13.719], [4.168, 5.219, 16.414], [7.392, 2.486, 15.744], [1.876, 4.089, 17.051], [5.152, 10.485, 11.128], [2.101, 9.755, 15.497], [10.046, 2.577, 11.464], [0.547, 1.297, 20.132], [5.72, 6.765, 18.481], [0.399, 8.493, 16.681], [0.884, 1.018, 14.131], [8.347, 2.981, 14.107], [9.357, 5.571, 12.218], [3.327, 2.864, 12.757], [4.184, 8.1, 16.69], [4.066, 2.408, 16.584], [7.04, 8.274, 16.745], [0.546, 6.701, 20.321], [7.349, 10.482, 15.356]]}, "structure_after_r2SCAN": {"cell_angstrom": [10.5, 10.5, 29.0], "elements": "Si O Si O O O O O O Si O O Si O O O Si O O O Si O O O Si O O O O O Si O Si Si Si Si Si Si O O O O O Si Si O O O Si O O Si O Si Si O O Si O Si O O O O Si O O O O O Si O O O O Hf O O O O Hf O O Hf O Hf Hf O O O O O Hf O Hf O Hf O Hf Hf Hf O Hf O Hf O Hf O Hf O O Hf O O Hf O Hf O O O O O O Hf Hf Hf Hf O O O O Hf O O O O O O O O O Hf O O Ac O O O Ac O O O O Ac Ac Mg O Mg O Ac O O Ac", "tags": "1101011001111011100000001111101011110001110010010010100110011011100100011222211212221212111121121112121222112221121122111211122112222222111122121111111111111111111", "positions_angstrom": [[7.88, 5.903, 11.742], [1.806, 4.003, 11.813], [9.562, 9.841, 6.33], [9.57, 6.436, 15.263], [8.583, 8.67, 5.722], [2.529, 6.746, 11.908], [1.997, 1.496, 11.805], [3.155, 3.699, 7.885], [9.185, 4.072, 5.625], [3.872, 6.111, 11.216], [3.488, 0.618, 9.397], [0.941, 10.044, 9.379], [7.728, 8.059, 9.567], [2.905, 9.26, 7.618], [2.993, 8.72, 10.198], [5.849, 3.388, 9.829], [2.55, 9.893, 9.081], [1.441, 1.63, 7.321], [7.373, 2.01, 5.804], [2.531, 6.176, 7.335], [7.741, 3.559, 6.256], [5.068, 5.57, 7.615], [2.299, 7.861, 5.394], [6.284, 1.317, 8.076], [1.167, 2.704, 11.122], [1.205, 2.85, 9.544], [9.549, 0.054, 11.211], [4.46, 4.718, 11.844], [8.037, 1.521, 12.782], [8.574, 0.166, 7.347], [5.817, 7.723, 12.884], [7.752, 3.458, 7.912], [2.315, 8.365, 11.638], [6.952, 2.538, 8.972], [5.695, 3.69, 11.438], [8.833, 1.493, 11.386], [7.122, 0.737, 6.82], [2.515, 6.272, 5.717], [0.587, 4.054, 7.34], [0.719, 8.639, 11.588], [5.175, 2.362, 12.172], [3.559, 5.745, 9.695], [2.121, 0.061, 5.416], [1.067, 1.28, 5.752], [8.684, 5.784, 16.384], [4.037, 5.784, 5.24], [10.129, 0.573, 5.417], [9.332, 8.426, 9.676], [3.575, 5.255, 8.169], [0.416, 9.106, 6.842], [7.071, 4.398, 11.986], [7.108, 8.424, 6.421], [1.804, 6.681, 15.203], [5.492, 5.781, 6.054], [1.964, 9.177, 6.292], [6.828, 9.154, 10.279], [4.992, 7.258, 11.53], [1.657, 3.068, 8.057], [7.347, 8.009, 7.98], [2.376, 5.758, 16.369], [7.595, 6.552, 10.27], [6.373, 9.893, 6.261], [3.105, 9.246, 12.725], [8.846, 6.773, 17.729], [10.363, 9.408, 10.406], [0.985, 2.749, 5.043], [1.237, 5.369, 5.169], [7.885, 1.846, 10.109], [6.233, 7.219, 5.788], [6.572, 4.59, 5.728], [0.334, 4.105, 5.74], [7.196, 6.888, 12.865], [7.116, 5.548, 16.051], [2.023, 8.286, 21.764], [0.26, 3.353, 23.579], [3.772, 7.172, 22.051], [5.518, 5.766, 21.565], [9.037, 1.917, 17.833], [6.949, 9.83, 19.468], [7.276, 0.546, 23.516], [7.414, 8.285, 18.339], [3.768, 3.357, 23.577], [0.267, 0.544, 23.522], [3.766, 1.922, 22.052], [3.642, 4.528, 19.506], [0.272, 7.17, 22.057], [9.086, 5.642, 19.502], [7.264, 3.355, 23.575], [7.472, 4.449, 19.228], [0.309, 4.28, 19.274], [1.709, 9.347, 18.466], [9.105, 9.454, 18.235], [9.015, 4.505, 23.152], [9.955, 3.17, 14.465], [5.515, 5.242, 19.344], [2.011, 0.509, 21.567], [8.855, 0.581, 19.384], [5.501, 3.97, 17.783], [5.568, 0.826, 19.401], [2.014, 4.504, 23.152], [2.148, 0.615, 19.332], [5.516, 3.037, 21.757], [1.993, 5.557, 19.556], [3.765, 5.796, 23.518], [0.262, 1.919, 22.05], [3.778, 8.605, 23.579], [5.49, 6.776, 16.088], [2.555, 2.77, 14.411], [5.517, 4.506, 23.146], [7.272, 8.605, 23.577], [5.523, 8.289, 21.756], [3.658, 9.3, 14.719], [3.768, 1.751, 19.925], [9.015, 5.765, 21.571], [0.251, 3.072, 17.712], [4.603, 0.421, 15.106], [9.025, 9.758, 23.148], [9.026, 8.287, 21.764], [7.315, 1.82, 19.956], [4.119, 10.007, 18.909], [1.83, 1.775, 17.688], [0.277, 8.602, 23.584], [5.964, 9.313, 13.096], [3.416, 8.269, 18.364], [7.266, 3.128, 17.365], [7.268, 1.921, 22.046], [5.525, 9.754, 23.147], [7.48, 6.982, 19.935], [6.139, 1.383, 17.558], [5.52, 0.512, 21.565], [7.263, 5.798, 23.524], [7.272, 7.172, 22.051], [3.769, 0.546, 23.52], [2.013, 3.033, 21.767], [9.021, 0.512, 21.561], [2.009, 5.761, 21.569], [2.138, 6.621, 17.769], [9.492, 10.193, 15.147], [3.519, 7.092, 19.97], [9.155, 4.364, 17.074], [0.266, 5.794, 23.529], [2.024, 9.755, 23.152], [4.926, 7.317, 14.199], [9.014, 3.04, 21.759], [0.604, 5.122, 13.64], [3.939, 5.381, 16.138], [7.078, 2.733, 15.431], [1.574, 4.356, 16.712], [5.095, 10.529, 11.018], [1.892, 9.871, 15.236], [10.072, 2.546, 11.527], [0.258, 1.392, 19.816], [5.484, 6.932, 18.187], [0.168, 8.555, 16.388], [0.61, 1.11, 13.956], [8.117, 3.216, 13.832], [9.355, 5.566, 12.132], [3.275, 2.892, 12.647], [3.989, 8.246, 16.444], [3.866, 2.594, 16.311], [6.793, 8.421, 16.424], [0.259, 6.796, 19.965], [7.154, 10.669, 15.032]]}, "run_times": ["melt and quench of 2 cells with the learned potential PET-MAD, 64 runs (163 atoms): 2,132 to 4,833 s each on 4 vCPUs (AMD EPYC, Intel Xeon).", "r²SCAN relaxation, 127 runs (163 atoms): 269 to 2,180 s each on 16 vCPUs (AMD EPYC, Intel Xeon).", "HSE06 single point, 4 runs (163 atoms): 701 to 1,604 s each on 16 vCPUs (AMD EPYC, Intel Xeon)."]}